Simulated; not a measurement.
{"formula": "Sr5Ga2Sn", "space_group": "I4/mcm", "property": "magnetic ground state among collinear orders", "method": {"name": "r²SCAN", "program": "dft", "known_error": "On metals with no moment on V to Ni or in an f shell in our tests, it told rightly whether a magnet has a net moment or is an antiferromagnet in 4 of 7, gave moments to 7 of 18 that have no magnetic order, and made weak magnets' moments several times too large. Its competing phases and elements may have used any of our builds. Put on one zero, their energies agreed within 0.13 meV per atom in nine of ten, but about one magnetic run in fifty ended in another state."}, "notes": ["The moments are spins alone, and a site's is that within a sphere whose radius is about 0.4 of its atom's shortest bond.", "A label such as Sr1 counts that element's sites, in the structure's order.", "The values with spin–orbit coupling rest on a further run, with no atom moved and the spins started along c. All the others leave it out.", "The polarisation is averaged over about 0.1 eV."], "caution": "Some of these results are doubtful; see the notes after them.", "values": {"magnetic_order": "ferromagnetic", "kind_of_order_is_decided_in_this_method": false, "net_moment_μB_per_formula_unit": 1.32, "magnetisation_T": 0.053, "site_moments_μB": {"Sr1": 0.03, "Sr2": 0.06, "Ga": 0.04}, "spin_polarisation_at_fermi_level_percent": 63, "with_spin_orbit": {"net_spin_moment_μB_per_formula_unit": 1.28}, "without_it_on_the_same_k_points": {"net_spin_moment_μB_per_formula_unit": 1.28}, "list_of_orders": [{"order": "weak moments", "energy_meV_per_magnetic_atom": -0.1}, {"order": "parallel spins", "energy_meV_per_magnetic_atom": 0}, {"order": "no moments", "energy_meV_per_magnetic_atom": 11.6}]}, "structure": {"cell": {"a": 8.441, "c": 16.102}, "sites": [["Sr", "4c", 0, 0, 0], ["Sr", "16l", 0.1796, 0.6796, 0.1405], ["Ga", "8h", 0.3958, 0.8958, 0], ["Sn", "4a", 0, 0, 0.25]], "relaxed_in": "r²SCAN", "starting_structure": "a calculated one from the Alexandria database"}, "ground_state": {"method": "r²SCAN", "program": "dft", "energy_above_hull_meV_per_atom": 8}, "notes_on_the_results": {"notes": ["By their coarse meshes of k-points, the list's energies can be several meV off.", "The magnetic order is undecided, since the lowest states are too close to rank with confidence. One of them has a net moment of 0.3 μB per formula unit, and the values are for another. DFT often gives a metal weak moments that the real one lacks, so this one's may not be real.", "This is the lowest state found from seven collinear starts. The list's distances and energies, per Sr or Ga atom, are from rougher runs with fewer k-points, on the structure relaxed from parallel spins. With the two compared states relaxed and with the full k-points, the best other state, which has no moments, lies 10.8 meV per Sr or Ga atom higher. Most of the moment lies outside the spheres of the atoms that count as magnetic, so these energies aren't couplings between those atoms' spins."]}}